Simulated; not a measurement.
{"formula": "Ca4Co3C5", "space_group": "P-1", "property": "relaxed structure and formation energy", "method": {"name": "r²SCAN", "program": "dft", "known_error": "On alloys and other crystals with few anions or none in our tests, it missed measured formation enthalpies by 0.05 eV per atom and volumes by 1.5% on average. Its competing phases and elements may have used one too. Put on one zero, their energies agreed within 0.13 meV per atom in nine of ten, but about one magnetic run in fifty ended in another state."}, "notes": ["A learned potential took the relaxation's first steps, and DFT finished it. No distortion of lower symmetry was looked for, except any that an order of spins or orbitals brings, so the crystal may be unstable against one.", "The hull is built from a list of measured and predicted phases of these elements, in the same method. Most of those were relaxed by a learned potential and then loosely by DFT, which in a few left the potential's cell as it was.", "In our tests the cohesive energies of 22 transition metals missed by 0.4 eV per atom on average, and a compound carries its elements' errors in proportion.", "A label such as Ca1 counts that element's sites, in the structure's order.", "r²SCAN puts the magnetic metals Cr, Fe and Co too low in energy beside many of their compounds, so one that has been made can seem unstable, most of all where that element is among its competing phases. In our tests, the formation energies of CoSb, Co₂P, Zr₂Co, HfCo₂, FeGe, FeSi and Cr₃Si lay about 0.1 to 0.2 eV per atom above measured ones, but those of Pt's alloys with Cr or Fe (CrPt₃, FePt, FePt₃ and Fe₃Pt) lay about as far below.", "Its gap is called direct or indirect in the zone of the magnetic cell, which is twice as large as the crystal's primitive cell and folds its bands.", "In an intermetallic compound, boride, carbide or silicide of a transition metal, the gap in r²SCAN can be too wide as well as too narrow.", "r²SCAN can choose the wrong magnetic order, or give one to a crystal that really has none."], "caution": "Some of these results are doubtful; see the notes after them.", "structure": {"cell": {"a": 3.724, "b": 5.867, "c": 9.431, "alpha": 97.84, "beta": 99.41, "gamma": 108.14}, "sites": [["Ca", "2i", 0.3122, 0.1978, 0.4026], ["Ca", "2i", 0.442, 0.6788, 0.165], ["Co", "1a", 0, 0, 0], ["Co", "2i", 0.2533, 0.7559, 0.8389], ["C", "1d", 0.5, 0, 0], ["C", "2i", 0.0664, 0.7339, 0.3878], ["C", "2i", 0.0773, 0.4856, 0.6916]], "relaxed_in": "r²SCAN", "before_relaxation": {"source": "a calculated one, made by putting other elements into a structure from the Materials Project or the Crystallography Open Database and relaxing it with the learned potential PET-OMat", "space_group": "C2/m", "cell": {"a": 11.174, "b": 3.695, "c": 9.838, "beta": 112.65}, "sites": [["Ca", "4i", 0.1021, 0, 0.4005], ["Ca", "4i", 0.2573, 0, 0.8375], ["Co", "2a", 0, 0, 0], ["Co", "4i", 0.461, 0, 0.1625], ["C", "2b", 0, 0.5, 0], ["C", "4i", 0.3265, 0, 0.3866], ["C", "4i", 0.399, 0, 0.3095]]}}, "values": {"formation_energy_eV_per_atom": -0.135, "energy_above_hull_meV_per_atom": 60, "cohesive_energy_eV_per_atom": 5.18, "band_gap_eV": 0.36, "gap_is_direct": false, "least_direct_gap_eV": 0.55, "density_g_per_cm3": 3.48, "volume_Å3_per_atom": 15.77, "magnetic_order": "antiferromagnetic", "kind_of_order_is_decided_in_this_method": true, "net_moment_μB_per_formula_unit": 0.0, "dimensions_of_bonding": 3, "is_polar": false, "nearest_neighbours_Å": {"C–C": 1.3, "Co–C": 1.82, "Ca–C": 2.56}, "neighbours": {"Ca1": "5 C at 2.56 to 2.84 Å [2 more C at 3.39 to 3.41 Å]", "Ca2": "5 C at 2.56 to 2.77 Å", "Co1": "2 C at 1.86 Å (180° apart) and 4 Co (2 at 2.44 and 2 at 2.76 Å)", "Co2": "2 C at 1.82 and 1.83 Å (169° apart) and 2 Co at 2.44 and 2.76 Å", "C1": "4 Co (2 at 1.83 and 2 at 1.86 Å) and 2 Ca at 2.58 Å", "C2": "1 C at 1.30 Å and 5 Ca at 2.56 to 2.77 Å", "C3": "1 C at 1.30 Å, 1 Co at 1.82 Å (C–C–Co 166°) and 4 Ca at 2.56 to 2.84 Å"}, "shortest_distances_of_other_pairs_Å": {"Ca–Co": 2.94, "Ca–Ca": 3.49}, "lowest_mixture_of_other_formulas": [{"formula": "Ca2C3", "space_group": "C2/m", "share_of_atoms": 0.694, "formation_energy_eV_per_atom": -0.28, "structure_is_from": "our own calculations"}, {"formula": "Co", "share_of_atoms": 0.25}, {"formula": "Ca", "share_of_atoms": 0.056}], "energy_above_that_mixture_meV_per_atom": 60}, "notes_on_the_results": {"notes": ["The crystal's relaxation began in space group C2/m with 12 atoms in the primitive cell, and didn't keep that symmetry.", "Through its 5 C, Ca1 shares edges with 6 Ca, and corners with 6 Ca (Ca–C–Ca 89 to 177°). Through its 5 C, Ca2 shares edges with 4 Ca, and corners with 7 Ca (Ca–C–Ca 89 to 180°). That count leaves out Co.", "The formation energy is relative to fcc Ca, ferromagnetic fcc Co (lower in r²SCAN than its usual form) and graphite.", "No other structure of this formula was found to lie lower.", "Against the structure on which the magnetic orders were first compared, the lowest one's relaxation strains the crystal by up to 2.3% and shifts atoms by up to 0.17 Å."]}, "run_times": {"relaxation_and_ground_state": ["r²SCAN single point (12 atoms, 48 k-points, spin-polarised): 20 s on 4 vCPUs (AMD EPYC).", "r²SCAN single point, 20 runs: from 8 s (12 atoms, 288 k-points, light settings) to 98 s (24 atoms, 256 k-points, spin-polarised) on 16 vCPUs (AMD EPYC), summing to 12 min.", "r²SCAN relaxation, 6 runs (spin-polarised): from 18 s (12 atoms, 200 k-points, 6 steps) to 2.1 min (24 atoms, 112 k-points, 6 steps) on 16 vCPUs (AMD EPYC), summing to 6.4 min.", "r²SCAN single point (12 atoms, 288 k-points, spin-polarised, light settings): 2.8 min on 16 vCPUs (AMD EPYC).", "r²SCAN single point with band energies, 3 runs (24 atoms, 120 k-points, spin-polarised): from 48 s (bands at 30 k-points) to 98 s (bands at 216 k-points) on 16 vCPUs (AMD EPYC), summing to 3.9 min.", "Together these used 6.7 vCPU-hours."]}}